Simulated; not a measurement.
{"reaction": "POCl3 + H2O → POCl2(OH) + HCl", "what": "Exchange of Cl in phosphoryl chloride with H2O, in the gas", "ligands": {"OH": "hydroxo"}, "about": "Each species is calculated as one uncharged molecule in vacuum, in its lowest form found, whatever its form in a real solid, liquid or vapour. Molecules are chosen to fill series, and some have never been made.", "series": ["Exchange of Cl in POCl3 with a co-reactant, in the gas"], "method": {"program": "The DFT code, in Gaussian basis sets, with all electrons and scalar relativity (X2C).", "structures": "Shapes, conformers and spins were searched with the learned potential OrbMol-v2. The lowest few of each spin were then relaxed in PBE0-D3(BJ), which also gave the harmonic vibrations. That used x2c-TZVPPall on C and H, and the energies' basis on other atoms.", "energies": "Single points on those structures, each with a search for lower electronic states, in x2c-TZVPPall (quadruple zeta from K on) with added diffuse functions, and with no counterpoise correction. Open shells are unrestricted, and so is a singlet where that lowers it. Each species has the spin that is lowest in ωB97M-V, which is the main method. ωB97M(2) is a double hybrid.", "CCSD(T)": "On restricted Hartree–Fock orbitals, in x2c-TZVPPall, plus MP2's change on going to x2c-QZVPPall with added diffuse functions. Hf to Hg instead have cc-pwCVTZ-PP and cc-pwCVQZ-PP, with core potentials. The valence is correlated, with any shells just under it, and the rest is frozen. It isn't extrapolated to a complete basis.", "thermal_terms": "An ideal gas at 1 bar, of rigid rotors with PBE0-D3(BJ)'s unscaled harmonic vibrations. The entropy of modes under about 100 cm⁻¹ is damped by Grimme's formula. Only one conformer counts, so entropies and free energies of floppy molecules are rough. All the methods share these terms, and the spin–orbit shift.", "charges_and_bond_orders": "Intrinsic charges and spin populations come from the DFT code's own form of intrinsic atomic orbitals, and bond orders are Wiberg–Mayer indices in similar orbitals.", "spin_orbit_coupling": "Only degenerate radicals' first-order lowering is counted, from their PBE0 orbitals, or for a free atom from the DFT code's built-in PBE atom."}, "check_against_measurements": "This reaction counts as unchecked, as the check had too few cases like it. On 30 measured exchange enthalpies (nearly all the mean, per ligand, of replacing all of a centre's halides, methyls or hydrides with HF or water), ωB97M-V is off by a mean of 5 kJ/mol (11%), and passes the marks that were set beforehand.", "check_of_the_search": "Of 139 random reactions that were searched again, with 2.5 times the effort and other random starts, 0 of 263 species and 2 of 32 saddles came out over 4 kJ/mol lower. The largest fall in a barrier was 41 kJ/mol (13%). The reaction enthalpies moved by a mean of 0.1 kJ/mol (0.04%). That leaves out 1 whose repeat hadn't ended.", "products_less_reactants": {"enthalpy_at_298_K_kJ_per_mol": {"ωB97M-V": -44.3, "PBE0-D3(BJ)": -37.3, "r²SCAN-D4": -40.0, "ωB97M(2)": -44.5, "CCSD(T)": -44.4}, "agreement": "The 5 values agree on its sign. They span 7 kJ/mol, or 16% of ωB97M-V's.", "its_parts_kJ_per_mol": {"ωB97M-V electronic energy": -38.6, "spin–orbit shift": 0.0, "PBE0-D3(BJ) zero-point energy": -5.2, "heating to 298 K": -0.5}, "PBE0-D3(BJ)_entropy_at_298_K_J_per_mol_K": 7, "ωB97M-V_Gibbs_energy_at_1_bar_kJ_per_mol": {"298 K": -46, "500 K": -48, "700 K": -49}, "D3(BJ)_dispersion's_part_of_PBE0's_value_kJ_per_mol": 2.4}, "barrier": {"path": "One step, in the reactant's spin, in which one molecule of the co-reactant binds to the centre, and passes a hydrogen to the leaving ligand's donor atom. No other mechanism was searched, and one may be faster. Any complex of the two reactants isn't calculated here. Where a Lewis acid meets a base such as NH3 or H2O, the barrier from their complex can be higher by 100 kJ/mol or more.", "search": "It's the lowest found in 16 tries with the learned potential OrbMol-v2, refined in PBE0-D3(BJ). It was followed downhill to both sides in PBE0-D3(BJ) too.", "check_against_measurements": "This kind of step is unchecked, as the check had no such case. A check on 9 measured activation energies (of β-hydride elimination from alkyls of B, Al and Ga, and of the decay of SiH4, Si2H6 and GeH4) missed its marks, as only 5 gave a saddle in PBE0. With ωB97M-V added for such saddles, 9 of the same cases give one, and ωB97M-V is off by a mean of 10 kJ/mol (6.3%), and most on Si2H6, whose saddle lies under its products. Its changes between like molecules are 83% off, and too few are clear for a verdict.", "from_the_separate_reactants_to_the_saddle_without_tunnelling": {"enthalpy_at_298_K_kJ_per_mol": {"ωB97M-V": 151.3, "PBE0-D3(BJ)": 145.8, "r²SCAN-D4": 139.0, "ωB97M(2)": 157.9, "CCSD(T)": 161.9}, "agreement": "The 5 values agree on its sign. They span 23 kJ/mol, or 15% of ωB97M-V's.", "its_parts_kJ_per_mol": {"ωB97M-V electronic energy": 152.0, "spin–orbit shift": 0.0, "PBE0-D3(BJ) zero-point energy": 5.0, "heating to 298 K": -5.7}, "PBE0-D3(BJ)_entropy_at_298_K_J_per_mol_K": -145, "ωB97M-V_Gibbs_energy_at_1_bar_kJ_per_mol": {"298 K": 195, "500 K": 225, "700 K": 254}, "D3(BJ)_dispersion's_part_of_PBE0's_value_kJ_per_mol": -7.8}, "saddle_in_PBE0-D3(BJ)": {"imaginary_wavenumber_cm⁻¹": 237, "breaking": [{"bond": "O–H", "length_Å": 1.026, "order": 0.6}, {"bond": "P–Cl", "length_Å": 2.397, "order": 0.4}], "forming": [{"bond": "Cl–H", "length_Å": 1.845, "order": 0.22}, {"bond": "P–O", "length_Å": 1.81, "order": 0.47}], "moving_hydrogen's_intrinsic_charge_e": 0.4, "centre's_intrinsic_charge_e": 1.64, "atoms_Å": "P 0.000 0.000 0.000; O 1.139 -0.487 -0.762; Cl -0.414 1.910 0.415; Cl 0.518 -0.516 1.965; Cl -1.382 0.194 -1.950; O -1.475 -1.006 0.300; H -1.865 -1.021 -0.649; H -1.280 -1.836 0.762"}}, "rates": {"method": "Transition-state theory for this one path, with no tunnelling or recrossing, for a free precursor molecule in 100 Pa of the co-reactant. It's capped where the step or its reverse would outrun the collisions of hard spheres 5 Å across. Where the two bind by over about 90 kJ/mol, most of the precursor can be held as their complex, and reacts more slowly than this. It's the forward rate alone, in the high-pressure limit, so a small molecule at a reactor's pressure can be far slower, and a surface far faster. The rates aren't checked against measurements, and an error of 10 kJ/mol changes one 8-fold at 300 °C. The methods share their entropies, whose error can be tenfold too, and isn't in the spread.", "200 °C": {"log10_of_the_rate_per_s": {"ωB97M-V": -14.4, "PBE0-D3(BJ)": -13.7, "r²SCAN-D4": -13.0, "ωB97M(2)": -15.1, "CCSD(T)": -15.5}, "spread_across_methods_in_powers_of_ten": 2.5, "in_ωB97M-V": {"set_by": "the saddle", "ΔH_kJ_per_mol": 151, "log10_of_the_prefactor_of_exp(−ΔH/RT)_per_s": 2.3}}, "300 °C": {"log10_of_the_rate_per_s": {"ωB97M-V": -11.4, "PBE0-D3(BJ)": -10.9, "r²SCAN-D4": -10.3, "ωB97M(2)": -12.0, "CCSD(T)": -12.4}, "spread_across_methods_in_powers_of_ten": 2.1, "in_ωB97M-V": {"set_by": "the saddle", "ΔH_kJ_per_mol": 151, "log10_of_the_prefactor_of_exp(−ΔH/RT)_per_s": 2.4}}, "400 °C": {"log10_of_the_rate_per_s": {"ωB97M-V": -9.3, "PBE0-D3(BJ)": -8.9, "r²SCAN-D4": -8.3, "ωB97M(2)": -9.8, "CCSD(T)": -10.1}, "spread_across_methods_in_powers_of_ten": 1.8, "in_ωB97M-V": {"set_by": "the saddle", "ΔH_kJ_per_mol": 152, "log10_of_the_prefactor_of_exp(−ΔH/RT)_per_s": 2.5}}}, "species": [{"species": "POCl3", "name": "phosphoryl chloride", "formula": "Cl3OP", "spin": "singlet", "starts_relaxed": {"by the learned potential": 16, "by DFT, until clearly higher": 3}, "in_PBE0-D3(BJ)": {"bonds_to_the_centre": [{"ligand": "O", "count": 1, "distances_Å": {"P–O": 1.451}, "bond_order": 1.36, "relaxed_force_constant_N_per_m": 1101, "ligand's_intrinsic_charge_e": -0.87}, {"ligand": "Cl", "count": 3, "distances_Å": {"P–Cl": 1.998}, "bond_order": 0.83, "relaxed_force_constant_N_per_m": 298, "ligand's_intrinsic_charge_e": -0.23}], "angles_degrees": {"Cl–P–Cl": [104], "Cl–P–O": [115]}, "centre's_charge_e": {"intrinsic": 1.56, "Bader": 3.17}, "dipole_moment_D": 2.46, "highest_filled_level_eV": -9.48, "orbital_gap_eV": 7.48, "zero_point_energy_kJ_per_mol": 25.8, "entropy_at_298_K_J_per_mol_K": 325, "strongest_harmonic_infrared_bands_[cm⁻¹,km/mol]": [[331, 20], [484, 13], [594, 440], [1339, 143]], "atoms_Å": "P 0.000 0.000 0.000; O 1.058 -0.794 -0.596; Cl 0.427 1.940 0.218; Cl -0.545 -0.573 1.835; Cl -1.717 0.010 -1.022"}}, {"species": "H2O", "name": "water", "formula": "H2O", "smiles": "O", "spin": "singlet"}, {"species": "POCl2(OH)", "name": "dichloro(hydroxo)oxophosphorus", "formula": "HCl2O2P", "spin": "singlet", "starts_relaxed": {"by the learned potential": 24, "by DFT, until clearly higher": 4}, "in_PBE0-D3(BJ)": {"bonds_to_the_centre": [{"ligand": "O", "count": 1, "distances_Å": {"P–O": 1.454}, "bond_order": 1.35, "relaxed_force_constant_N_per_m": 1083, "ligand's_intrinsic_charge_e": -0.9}, {"ligand": "Cl", "count": 2, "distances_Å": {"P–Cl": 1.998}, "bond_order": 0.82, "relaxed_force_constant_N_per_m": 279, "ligand's_intrinsic_charge_e": -0.25}, {"ligand": "OH", "count": 1, "distances_Å": {"P–O": 1.583}, "bond_order": 0.78, "relaxed_force_constant_N_per_m": 545, "ligand's_intrinsic_charge_e": -0.37}], "angles_degrees": {"Cl–P–Cl": [103], "Cl–P–O": [103, 115], "O–P–O": [116]}, "centre's_charge_e": {"intrinsic": 1.77, "Bader": 3.41}, "dipole_moment_D": 2.05, "highest_filled_level_eV": -9.24, "orbital_gap_eV": 8.08, "zero_point_energy_kJ_per_mol": 59.3, "entropy_at_298_K_J_per_mol_K": 333, "strongest_harmonic_infrared_bands_[cm⁻¹,km/mol]": [[529, 80], [611, 296], [914, 236], [1340, 186], [3840, 190]], "atoms_Å": "P 0.000 0.000 0.000; O -0.202 -1.090 -0.940; Cl -1.658 0.988 0.518; Cl 0.775 -0.536 1.762; O 0.970 1.155 -0.481; H 1.299 0.963 -1.367"}}, {"species": "HCl", "name": "hydrogen chloride", "formula": "HCl", "smiles": "Cl", "spin": "singlet"}], "run_times": ["search over shapes, conformers and spins, with the learned potential OrbMol-v2, 4 runs (2 to 6 atoms): 9 to 26 s each on 4 vCPUs (AMD EPYC).", "PBE0-D3(BJ) relaxations and vibrations, in the DFT code, 4 runs (2 to 6 atoms): 4 to 169 s each on 4 vCPUs (AMD EPYC).", "single points in four functionals, with PBE0's charges and bond orders, in the DFT code, 5 runs (2 to 8 atoms): 8 to 75 s each on 4 vCPUs (AMD EPYC).", "CCSD(T) in a triple-zeta basis, and MP2 in a quadruple-zeta one, in the DFT code, 2 runs (5 to 6 atoms): 20 to 27 s each on 8 vCPUs (AMD EPYC).", "CCSD(T) in a triple-zeta basis, and MP2 in a quadruple-zeta one, in the DFT code, 2 runs (2 to 3 atoms): 3 s each on 4 vCPUs (AMD EPYC).", "search for the saddle point, with the learned potential OrbMol-v2 (8 atoms): 74 s on 4 vCPUs (AMD EPYC).", "PBE0-D3(BJ) saddle search and vibrations, in the DFT code (8 atoms): 388 s on 4 vCPUs (AMD EPYC).", "CCSD(T) in a triple-zeta basis, and MP2 in a quadruple-zeta one, in the DFT code (8 atoms): 32 s on 16 vCPUs (AMD EPYC)."]}